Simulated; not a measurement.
{"material": "amorphous In₈₂W₁₈ oxide", "nominal_atomic_percent": {"In": 29.6, "O": 63.9, "W": 6.5}, "how_its_cells_were_made": "The learned potential PET-MAD-S 1.6 cooled 6 melts of about 101 atoms (starting temperature 3000 to 3600 K) at 65 to 210 K/ps, with its pressure corrected to DFT's, to 45% of their starting temperature, and then to 300 K in a few ps. VASP, in r²SCAN+rVV10 without spin, then relaxed each glass's atoms and volume at 0 K. Springs kept the hot anions from pairing. So fast a quench leaves more disorder than a real glass has, and the composition may really crystallise or unmix.", "remarks": ["Some of these results are doubtful; see the notes after them."], "cells": 5, "density": {"method": "The volume that VASP's r²SCAN+rVV10 gave after the learned potential's quench.", "known_error": "It was 4% from the measured density (root mean square) in 45 oxide glasses and dense films.", "g_per_cm3": 7.05}, "thermal_conductivity": {"method": "Calculated by the harmonic theory of Allen and Feldman, in r²SCAN+rVV10 without spin, by our plane-wave PAW DFT code. That relaxed each cell's atoms again at its volume, to 0.003 eV/Å, and found its force constants by perturbation theory, at 500 eV and Γ. They were interpolated to 4×4×4 wavevectors, with the long-ranged forces of the Born charges. A mode's diffusivity sums its couplings to the others by the heat flux, and we gave that sum's delta function a Gaussian's standard deviation of 0.95 to 1 meV, which is four spacings of the lower half of the modes. The modes have Bose–Einstein statistics, and the structure is frozen at every temperature. Anharmonicity, the long free paths of sound waves, any electrons' heat and a film's interfaces are left out.", "known_error": "It usually reads low, and it failed its check on films. For about 55 bulk oxide glasses at room temperature, it gave a median 0.8 of the measured value, and 0.65 to 1.1 for eight in ten. About a quarter of those were measured as diffusivities, which we multiplied by our own heat capacities. For 19 oxide and nitride films the median was 0.8 too, but that range was 0.5 to 1.6, and it predicted the changes between one laboratory's films no better than assuming none. In–Zn and In–Ga–Zn oxides read 0.45 to 0.75, and no oxide of Hf or Zr could be checked. Other temperatures are nearly unchecked, and the cold values can be much lower still, as Si₃N₄'s was at 100 K.", "numerical_tests": "In tests on three to fourteen oxide cells each, other k-points, a higher cutoff or HSE06 moved the value at 300 K by under 2%. Twice the atoms moved Al₂O₃'s by 2%, and SiO₂'s by −1 ± 8%. VASP's force constants, with our own sum, agreed within 3% in two cells.", "cautions": ["Some of these results are doubtful; see the notes after them."], "at_300_k_w_per_m_k": 0.727, "its_standard_error_over_the_cells": 0.02, "by_cell_at_300_k_w_per_m_k": {"1": 0.768, "2": 0.74, "3": 0.748, "4": 0.707, "5": 0.675}, "thermal_diffusivity_at_300_k_mm2_per_s": 0.299, "by_temperature_w_per_m_k": {"100 K": 0.418, "150 K": 0.542, "200 K": 0.627, "250 K": 0.686, "300 K": 0.727, "400 K": 0.778, "500 K": 0.805, "600 K": 0.822}, "notes_on_the_results": {"cautions": ["In cell 3, some interpolated modes away from Γ are imaginary, and are left out."]}}, "minimum_thermal_conductivity": {"method": "Cahill and Pohl's formula, for comparison, with the speeds of sound from Voigt's averages of VASP's r²SCAN+rVV10 elastic constants. For those a learned potential proposed how the ions follow a strain.", "known_error": "For about 75 oxides and nitrides, the value at 300 K was a median 1.0 times the measured one, and 0.7 to 1.6 for eight in ten. Such cells' Young's moduli average about a fifth under the measured ones, so the speeds are probably a tenth low.", "longitudinal_and_transverse_speeds_km_per_s": [4.39, 2.23], "at_300_k_w_per_m_k": 0.81, "at_high_temperature_w_per_m_k": 0.88}, "thermodynamics": {"method": "Our harmonic sums over the same r²SCAN+rVV10 modes of our DFT code, at constant volume.", "known_error": "They weren't checked against measurements. They leave out anharmonicity, expansion, the glass transition and the configurational entropy.", "heat_capacity_j_per_g_k": {"100 K": 0.16, "150 K": 0.228, "200 K": 0.28, "250 K": 0.318, "300 K": 0.345, "400 K": 0.38, "500 K": 0.4, "600 K": 0.412}, "vibrational_entropy_at_300_k_j_per_k_and_mole_of_atoms": 22.3, "zero_point_energy_mev_per_atom": 63.6}, "vibrations": {"method": "Our sums over the same harmonic r²SCAN+rVV10 modes and Allen–Feldman diffusivities of our DFT code, with the cells pooled. A participation ratio is 1 where all atoms share a mode's energy equally.", "known_error": "They weren't checked against measurements. In four cells of various glasses, VASP's wavenumbers agreed within about 5 cm⁻¹ (root mean square). So small a cell describes the lowest band poorly, and overstates a localised mode's participation ratio.", "columns": ["per cent of the modes", "their mean diffusivity in mm²/s", "per cent of the conductivity at 300 K", "their mean participation ratio at Γ", "per cent of the infrared intensity at Γ, by the Born charges of every cell"], "by_wavenumber_per_cm": {"0 to 50": [2.6, 0.705, 8.0, 0.21, 0.4], "50 to 100": [10.3, 0.431, 18.9, 0.27, 1.4], "100 to 150": [11.4, 0.383, 18.2, 0.32, 2.9], "150 to 200": [10.0, 0.329, 13.4, 0.37, 5.2], "200 to 250": [8.6, 0.239, 8.0, 0.38, 5.6], "250 to 300": [7.0, 0.203, 5.3, 0.35, 8.8], "300 to 350": [6.5, 0.219, 5.0, 0.29, 8.9], "350 to 400": [6.7, 0.243, 5.4, 0.27, 10.3], "400 to 450": [6.0, 0.253, 4.7, 0.27, 9.7], "450 to 500": [5.8, 0.225, 3.7, 0.22, 9.9], "500 to 550": [5.8, 0.217, 3.3, 0.21, 7.2], "550 to 600": [4.9, 0.2, 2.3, 0.18, 6.3], "600 to 650": [4.3, 0.184, 1.7, 0.15, 5.3], "650 to 700": [3.2, 0.155, 1.0, 0.11, 4.7], "700 to 750": [2.2, 0.153, 0.6, 0.09, 4.1], "750 to 800": [1.6, 0.156, 0.4, 0.08, 3.9], "800 to 850": [1.0, 0.122, 0.2, 0.07, 2.2], "850 to 900": [1.1, 0.038, 0.0, 0.04, 1.9], "900 to 950": [1.0, 0.022, 0.0, 0.04, 1.2], "950 to 1000": [0.2, 0.008, 0.0, 0.03, 0.3]}}, "dielectric_response": {"method": "Perturbation theory in r²SCAN+rVV10 by our DFT code, on a shifted 2×2×2 mesh, with the ions' part from the harmonic modes at Γ. One soft mode can dominate that part in a cell, so these are medians over every cell.", "known_error": "These weren't themselves checked against measurements. In 356 oxide cells both constants were a median 2% above those of a method in VASP, whose static constant erred by about 25% against measured oxides. That one was 1.6 to 1.8 times too high for five of nine films with much La or Zr, and only 0.4 to 0.6 of the four highest measured constants, those of Nb₂O₅, SrTa₂O₆, LaLuO₃ and a bismuth borate.", "electronic_dielectric_constant": 4.5, "static_dielectric_constant": 18.5, "mean_born_charges_e": {"In": 3.41, "O": -2.19, "W": 5.99}}, "notes_on_the_results": {"remarks": ["1 of the 6 melts showed Bragg peaks at first, and ended amorphous only when cooled again, faster.", "1 of the 6 melts ended with crystallites or stacked layers, and is left out."]}, "run_times": ["r²SCAN+rVV10 relaxation, perturbation theory with a field and Allen–Feldman sums in our DFT code, 5 runs (99 to 103 atoms): 543 to 697 s each on 16 vCPUs (AMD EPYC)."]}